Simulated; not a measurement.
{"material": "amorphous SiO₂/largely crystalline HfO₂ with an oxide layer of 75% Mo and 25% Pb", "family": "dipole layers between amorphous silica and largely crystalline hafnia", "design": {"dopant": "Mo", "codopant": "Pb", "share": 25}, "added_cations_1e14_per_cm2": {"Mo": 5.44, "Pb": 1.81}, "method": "Learned potentials made this structure. NEP89 quenched the two films, and PET-MAD relaxed them, and then, with every mass set to 25 u, melted the middle of the stack at 5000 K, held it at 3200 K for 4.5 ps, cooled it to 1400 K in 9 ps and then to 100 K, and relaxed it. r²SCAN at 500 eV (PAW, Γ point, dipole correction) then relaxed it for up to 12 steps, towards 0.12 eV/Å. Atoms tagged 0 stayed where the potentials put them, and those tagged 2 moved as one body. The undoped stacks' and crystalline oxides' values were calculated beforehand in the DFT code, with the same PAW files. A threshold shift is the vacuum step of a blank, which is the same stack with a layer of HfO₂, less this stack's.", "check_against_measurements": "This method missed its check: for six elements, differences between mean shifts were 0.32 V off, where 0.25 was allowed and predicting no change gives 0.44. That supports a large change's direction, and not its size. The other quantities are unchecked. No measured shift was compared for Mo. No measured shift was compared for Pb.", "limits": "There is no silicon channel, gate metal or fixed charge, and the layer was put at the interface by hand. The potentials have no explicit long-range electrostatics. PET-MAD's energies favour large dipoles more than r²SCAN's do, so it probably exaggerates differences between layers. The slab's free faces can set its gap. The melt's height is fixed by an assumed volume for each oxide, which the added thickness mostly repeats.", "note": "This is one small glass. Its step scatters from glass to glass by 0.6 to 1.2 V, depending on the layer, so only the mean of many is a prediction. A state's shares are as the DFT code divides it among the atoms, and another division would give other shares.", "zero_of_the_shifts": "The blank only adds HfO₂ to HfO₂, which should shift nothing, yet its vacuum step lies 0.26 ± 0.05 V from that of the stack with no layer, for an unknown cause. So the zero of these shifts is unsure by about that much, and those from the blank were mostly more negative than the measured ones.", "threshold_shift_of_all_cells_V": {"mean": -0.467, "standard_error": 0.072, "cells": 124, "mean_from_the_stack_with_no_layer": -0.209}, "r2SCAN": {"vacuum_step_hafnia_less_silica_eV": -2.526, "slab_gap_eV": 1.353, "highest_filled_state_shares": {"O": 0.82, "Si": 0.04, "Hf": 0.0, "Pb": 0.14, "Mo": 0.01}, "lowest_empty_state_shares": {"O": 0.38, "Si": 0.0, "Hf": 0.02, "Pb": 0.0, "Mo": 0.59}, "threshold_shift_V": 1.752, "largest_force_left_eV_per_angstrom": 0.238, "dopants": {"Mo": {"effective_coordination_number": 4.21, "oxygen_bond_angstrom": 1.803, "share_of_its_oxygens_on_Si": 0.04, "share_of_its_oxygens_on_Hf": 0.57}, "Pb": {"effective_coordination_number": 2.81, "oxygen_bond_angstrom": 2.282, "share_of_its_oxygens_on_Si": 0.4, "share_of_its_oxygens_on_Hf": 0.6}}, "Si_O_Si_bridges": 46, "oxygens_on_one_Si": 4, "O_O_bonds": 0}, "structure_from_the_learned_potentials": {"cell_angstrom": [10.5, 10.5, 31.0], "elements": "O O O O O O Si O O O O Si O Si O O O O O O Si Si O O O Si O O Si Si O O Si O O O Si Si O O O Si O Si O Si O O O O O Si Si Si O O Si Si O Si O Si O Si O O O Si O O O Si O O O Hf O O O Hf Hf Hf O O O Hf Hf O O O O O O O O O O O Hf O O Hf O Hf O Hf O O Hf Hf O O Hf O O Hf Hf Hf O O O O O Hf Hf Hf O O O O O O Hf O O O Hf Hf O O Hf Hf O O O O Pb O Mo Mo O O O O O O O O O Mo Mo O O Mo O Mo O O O Pb O O", "tags": "1000110101101101010001000110101111010011010010111001100011011011001000101211222212112122121222211111122121122121211221122221211112122112111222121111111111111111111111111111", "positions_angstrom": [[9.71, 7.32, 15.013], [0.661, 9.747, 8.395], [6.392, 0.08, 6.131], [7.056, 6.276, 8.02], [7.81, 4.382, 12.339], [6.604, 4.326, 9.826], [3.548, 4.322, 8.642], [9.183, 1.496, 12.112], [1.014, 5.761, 5.773], [1.995, 7.997, 9.538], [3.625, 3.844, 14.888], [2.032, 4.522, 6.071], [4.098, 7.061, 11.793], [6.584, 9.29, 10.163], [0.21, 8.219, 6.277], [8.678, 2.009, 9.641], [8.786, 9.761, 7.12], [3.701, 5.374, 9.839], [6.623, 9.384, 8.545], [3.448, 2.837, 9.29], [7.683, 5.137, 8.951], [4.328, 8.635, 12.079], [4.848, 4.446, 7.673], [6.923, 8.059, 6.195], [3.56, 4.6, 5.42], [0.666, 6.993, 9.6], [5.193, 4.572, 11.931], [0.083, 6.417, 8.184], [1.805, 9.65, 9.504], [8.781, 2.547, 8.145], [7.228, 7.876, 10.583], [2.692, 4.898, 12.257], [1.404, 9.908, 12.443], [2.972, 9.445, 12.482], [0.452, 0.403, 6.017], [0.577, 3.412, 11.946], [10.4, 6.648, 6.574], [6.131, 1.59, 6.698], [0.932, 5.71, 10.549], [8.852, 7.272, 12.495], [1.228, 3.154, 5.622], [1.107, 4.948, 11.986], [7.602, 1.926, 7.257], [0.953, 1.858, 6.584], [0.452, 5.92, 13.138], [5.069, 4.354, 6.066], [9.976, 7.907, 10.249], [5.083, 9.312, 10.796], [6.664, 2.278, 11.356], [2.431, 1.623, 7.193], [10.278, 2.245, 7.638], [10.496, 2.146, 12.852], [8.012, 1.447, 11.006], [3.51, 1.493, 8.385], [5.62, 2.829, 5.746], [5.017, 1.381, 7.851], [8.651, 7.204, 10.887], [6.595, 3.916, 11.42], [8.871, 6.285, 6.087], [3.954, 5.484, 11.449], [1.109, 10.112, 10.871], [7.275, 6.494, 6.429], [8.626, 5.792, 10.103], [10.174, 7.329, 13.434], [2.263, 4.556, 7.683], [8.531, 4.134, 8.013], [7.531, 10.427, 10.789], [10.399, 9.663, 6.95], [6.222, 5.468, 5.674], [3.064, 0.186, 9.194], [0.547, 8.686, 13.137], [7.186, 9.444, 7.01], [7.076, 6.819, 14.899], [4.108, 10.277, 25.568], [0.894, 9.036, 21.325], [9.6, 7.897, 21.449], [9.345, 2.63, 23.567], [7.604, 7.837, 25.523], [7.61, 10.28, 25.571], [5.856, 3.878, 25.151], [5.747, 2.958, 21.473], [7.607, 1.219, 24.046], [0.483, 1.482, 21.993], [7.613, 1.588, 21.805], [4.106, 2.584, 25.518], [5.848, 8.5, 15.19], [4.111, 6.464, 24.045], [9.358, 0.1, 23.757], [4.152, 6.693, 21.977], [4.105, 5.027, 25.576], [0.674, 6.608, 21.885], [2.351, 2.624, 23.565], [0.611, 5.024, 25.58], [9.352, 7.878, 23.565], [5.86, 0.101, 23.753], [7.47, 4.192, 21.717], [0.902, 9.683, 18.67], [9.439, 1.579, 19.882], [0.422, 0.247, 20.397], [7.581, 6.99, 21.85], [8.955, 4.19, 19.727], [5.86, 9.129, 25.143], [5.853, 2.627, 23.562], [4.222, 0.293, 20.07], [7.606, 5.029, 25.58], [9.335, 2.985, 21.362], [4.005, 3.892, 21.423], [0.601, 2.582, 25.521], [9.354, 3.879, 25.155], [5.643, 8.005, 21.48], [5.859, 5.348, 23.761], [4.223, 1.39, 21.915], [7.607, 6.467, 24.05], [6.171, 9.74, 20.629], [3.31, 3.512, 18.773], [2.361, 9.126, 25.143], [0.611, 6.461, 24.048], [7.597, 0.504, 20.029], [2.303, 1.129, 20.197], [2.367, 7.873, 23.558], [7.6, 2.586, 25.523], [4.114, 7.835, 25.516], [9.359, 5.352, 23.768], [2.448, 7.612, 21.321], [4.107, 1.215, 24.043], [2.401, 2.756, 21.484], [0.756, 3.82, 21.027], [7.694, 0.273, 18.021], [9.02, 9.648, 20.623], [0.616, 7.832, 25.515], [4.352, 9.382, 18.506], [2.359, 5.346, 23.758], [9.358, 9.13, 25.148], [3.822, 9.136, 21.222], [1.051, 0.876, 13.06], [0.609, 10.273, 25.574], [7.586, 5.587, 20.243], [4.581, 7.402, 18.275], [5.748, 1.684, 19.807], [2.356, 0.098, 23.754], [0.606, 1.214, 24.048], [2.357, 3.878, 25.151], [3.293, 1.047, 15.297], [5.86, 7.876, 23.558], [7.843, 1.723, 15.651], [6.047, 4.235, 19.536], [8.284, 3.984, 14.428], [5.961, 6.946, 19.756], [8.332, 0.247, 16.325], [8.201, 7.138, 16.292], [5.423, 2.815, 16.855], [4.171, 8.196, 16.346], [5.267, 8.75, 13.39], [10.097, 0.17, 16.284], [5.638, 2.259, 13.928], [7.699, 9.413, 15.253], [9.232, 8.496, 17.268], [2.996, 7.078, 19.452], [5.39, 10.407, 16.029], [4.863, 3.905, 18.196], [4.499, 2.434, 15.167], [1.121, 7.307, 17.269], [10.071, 2.779, 14.249], [3.72, 10.231, 16.711], [4.699, 5.48, 17.433], [0.556, 8.903, 17.134], [9.244, 6.759, 19.866], [6.679, 7.756, 17.186], [3.553, 0.977, 17.93], [0.367, 5.2, 19.131], [8.534, 5.665, 17.103], [2.01, 9.587, 16.182]]}, "structure_after_r2SCAN": {"cell_angstrom": [10.5, 10.5, 31.0], "elements": "O O O O O O Si O O O O Si O Si O O O O O O Si Si O O O Si O O Si Si O O Si O O O Si Si O O O Si O Si O Si O O O O O Si Si Si O O Si Si O Si O Si O Si O O O Si O O O Si O O O Hf O O O Hf Hf Hf O O O Hf Hf O O O O O O O O O O O Hf O O Hf O Hf O Hf O O Hf Hf O O Hf O O Hf Hf Hf O O O O O Hf Hf Hf O O O O O O Hf O O O Hf Hf O O Hf Hf O O O O Pb O Mo Mo O O O O O O O O O Mo Mo O O Mo O Mo O O O Pb O O", "tags": "1000110101101101010001000110101111010011010010111001100011011011001000101211222212112122121222211111122121122121211221122221211112122112111222121111111111111111111111111111", "positions_angstrom": [[9.813, 7.193, 15.017], [0.661, 9.747, 8.395], [6.392, 0.08, 6.131], [7.056, 6.276, 8.02], [7.912, 4.434, 12.295], [6.627, 4.321, 9.845], [3.548, 4.322, 8.642], [9.244, 1.478, 12.104], [1.014, 5.761, 5.773], [2.026, 7.978, 9.494], [4.088, 4.456, 14.988], [2.032, 4.522, 6.071], [4.141, 7.062, 11.811], [6.615, 9.301, 10.157], [0.21, 8.219, 6.277], [8.689, 2.027, 9.65], [8.786, 9.761, 7.12], [3.737, 5.371, 9.847], [6.623, 9.384, 8.545], [3.448, 2.837, 9.29], [7.683, 5.137, 8.951], [4.397, 8.63, 12.084], [4.848, 4.446, 7.673], [6.923, 8.059, 6.195], [3.56, 4.6, 5.42], [0.7, 6.98, 9.58], [5.263, 4.61, 11.954], [0.083, 6.417, 8.184], [1.828, 9.628, 9.474], [8.781, 2.547, 8.145], [7.28, 7.908, 10.618], [2.746, 4.886, 12.254], [1.479, 9.875, 12.444], [3.049, 9.429, 12.532], [0.452, 0.403, 6.017], [0.66, 3.371, 11.854], [10.4, 6.648, 6.574], [6.131, 1.59, 6.698], [0.986, 5.692, 10.519], [8.91, 7.272, 12.515], [1.228, 3.154, 5.622], [1.171, 4.909, 11.93], [7.602, 1.926, 7.257], [0.953, 1.858, 6.584], [0.486, 5.859, 13.101], [5.069, 4.354, 6.066], [10.034, 7.889, 10.285], [5.112, 9.31, 10.79], [6.723, 2.299, 11.421], [2.431, 1.623, 7.193], [10.278, 2.245, 7.638], [10.58, 2.131, 12.794], [8.049, 1.457, 11.015], [3.51, 1.493, 8.385], [5.62, 2.829, 5.746], [5.017, 1.381, 7.851], [8.69, 7.203, 10.894], [6.657, 3.936, 11.443], [8.871, 6.285, 6.087], [4.008, 5.487, 11.449], [1.167, 10.037, 10.88], [7.275, 6.494, 6.429], [8.638, 5.809, 10.09], [10.259, 7.287, 13.415], [2.263, 4.556, 7.683], [8.531, 4.134, 8.013], [7.539, 10.446, 10.8], [10.399, 9.663, 6.95], [6.222, 5.468, 5.674], [3.064, 0.186, 9.194], [0.636, 8.648, 13.183], [7.186, 9.444, 7.01], [7.214, 6.949, 15.171], [4.897, 10.831, 25.53], [1.65, 9.577, 21.308], [10.357, 8.43, 21.41], [10.134, 3.185, 23.529], [8.394, 8.391, 25.485], [8.399, 10.834, 25.533], [6.645, 4.432, 25.113], [6.58, 3.511, 21.461], [8.396, 1.774, 24.008], [1.248, 2.031, 21.95], [8.375, 2.124, 21.767], [4.895, 3.138, 25.48], [6.152, 8.709, 15.103], [4.9, 7.018, 24.007], [10.147, 0.654, 23.719], [4.925, 7.243, 21.952], [4.894, 5.582, 25.538], [1.434, 7.146, 21.879], [3.14, 3.178, 23.527], [1.4, 5.578, 25.542], [10.142, 8.432, 23.527], [6.649, 0.655, 23.715], [8.279, 4.745, 21.601], [1.262, 10.07, 18.647], [10.188, 2.105, 19.826], [1.172, 0.77, 20.379], [8.367, 7.523, 21.752], [9.816, 4.728, 19.676], [6.649, 9.684, 25.105], [6.642, 3.182, 23.524], [5.002, 0.803, 20.031], [8.395, 5.583, 25.542], [10.129, 3.529, 21.303], [4.841, 4.432, 21.572], [1.39, 3.136, 25.483], [10.144, 4.433, 25.117], [6.423, 8.519, 21.422], [6.648, 5.903, 23.723], [5.002, 1.912, 21.854], [8.396, 7.022, 24.012], [6.914, 10.276, 20.55], [4.011, 3.869, 19.146], [3.15, 9.68, 25.105], [1.4, 7.016, 24.01], [8.365, 1.029, 19.974], [3.052, 1.553, 20.18], [3.156, 8.427, 23.52], [8.389, 3.14, 25.485], [4.904, 8.389, 25.478], [10.148, 5.906, 23.73], [3.196, 8.157, 21.343], [4.896, 1.769, 24.005], [3.238, 3.286, 21.398], [1.574, 4.361, 21.009], [8.369, 0.596, 17.964], [9.741, 10.203, 20.678], [1.405, 8.386, 25.477], [4.883, 9.794, 18.51], [3.148, 5.9, 23.72], [10.147, 9.685, 25.11], [4.598, 9.638, 21.167], [1.11, 0.844, 13.042], [1.398, 10.827, 25.536], [8.418, 6.137, 20.047], [5.144, 7.809, 18.301], [6.519, 2.256, 19.737], [3.145, 0.652, 23.716], [1.396, 1.768, 24.01], [3.146, 4.432, 25.113], [3.843, 1.64, 15.448], [6.649, 8.431, 23.52], [8.213, 1.777, 15.514], [6.77, 4.77, 19.519], [8.528, 4.193, 14.348], [6.628, 7.444, 19.714], [8.785, 0.36, 16.21], [8.485, 7.438, 16.403], [6.002, 3.35, 16.875], [4.589, 8.548, 16.406], [5.397, 8.758, 13.363], [10.574, 0.367, 15.977], [6.115, 2.847, 14.016], [8.087, 9.51, 15.157], [9.705, 8.831, 17.123], [3.559, 7.503, 19.478], [5.846, 10.674, 15.852], [5.496, 4.287, 18.354], [4.968, 3.04, 15.256], [1.639, 7.809, 17.007], [10.21, 2.827, 14.175], [4.316, 10.642, 16.783], [5.14, 5.828, 17.591], [1.019, 9.385, 17.05], [10.092, 7.314, 19.801], [7.086, 8.318, 17.235], [4.407, 1.463, 17.97], [1.268, 5.74, 19.112], [8.655, 6.192, 17.604], [2.578, 10.192, 16.312]]}, "run_times": ["melt and quench of 2 cells with the learned potential PET-MAD, 64 runs (172 atoms): 2,298 to 9,386 s each on 4 vCPUs (AMD EPYC, Intel Xeon).", "r²SCAN relaxation, 128 runs (172 atoms): 112 to 1,208 s each on 16 vCPUs (AMD EPYC, Intel Xeon).", "HSE06 single point, 4 runs (172 atoms): 526 to 946 s each on 16 vCPUs (AMD EPYC, Intel Xeon)."]}